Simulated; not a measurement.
{"formula": "Ca2Pd2Zn", "space_group": "C2/c", "property": "plasma frequency and Fermi velocity", "method": {"name": "r²SCAN", "program": "The DFT code and BoltzTraP2 26.3.1", "known_error": "In our tests on 28 metals, its plasma frequencies missed the measured ones by 13% in the median and were mostly too high, most of all in the magnets Fe and FeSn, at 1.7 and 2.6 times the measured."}, "notes": ["BoltzTraP2 interpolated the bands from 2076 irreducible k-points. The sums over the Fermi surface are at 300 K, without spin–orbit coupling. The plasma frequency is Drude's, unscreened. All electrons are taken to have one mean free path λ, which isn't calculated. Correlations that make electrons heavier are left out."], "caution": "The crystal's structure or ground state is in some doubt; see the notes after the results.", "structure": {"cell": {"a": 9.914, "b": 5.624, "c": 7.864, "beta": 103.73}, "sites": [["Ca", "8f", 0.1495, 0.1374, 0.1493], ["Pd", "8f", 0.1295, 0.3664, 0.5047], ["Zn", "4e", 0, 0.6297, 0.25]], "relaxed_in": "r²SCAN", "starting_structure": "a calculated one from the Alexandria database"}, "values": {"plasma_frequency_eV": 4.07, "rms_fermi_velocity_1e5_m_per_s": 5.7, "resistivity_times_mean_free_path_1e-16_ohm_m2": 17.9, "lowest_plasma_frequency_eV": 3.46, "highest_plasma_frequency_eV": 4.85, "resistivity_times_mean_free_path_along_best_axis_1e-16_ohm_m2": 13.7, "resistivity_times_mean_free_path_along_worst_axis_1e-16_ohm_m2": 22.8}, "ground_state": {"method": "r²SCAN", "program": "dft", "energy_above_hull_meV_per_atom": 9, "magnetic_order": "none"}, "notes_on_the_results": {"notes": ["The plasma frequency is 4.85 eV at 18° from c, 3.77 at 18° from the normal to the bc plane and 3.46 along b, with a root mean square of 4.07. On their own k-mesh, these sums have 0.41 states per eV and atom at the Fermi level.", "The resistivity times λ is 13.7 × 10⁻¹⁶ Ω m² at 17° from c, 19.8 at 17° from the normal to the bc plane and 22.8 along b, with a harmonic mean of 17.9.", "The remaining notes are on the crystal's structure and ground state.", "The crystal lies 9 meV per atom above another structure of this formula, one built by analogy with a form of Ca₂MgPd₂, in space group Immm."]}, "run_times": {"this_property": ["r²SCAN single point with band energies, 8 runs (10 atoms, 200 k-points): from 18 s (bands at 113 k-points) to 33 s (bands at 1,038 k-points) on 16 vCPUs (AMD EPYC), summing to 3.0 min.", "BoltzTraP2, band interpolation and Boltzmann transport, 4 runs (10 atoms): from 4 s (5 bands, 113 irreducible k-points) to 27 s (6 bands, 2,076 irreducible k-points) on 4 vCPUs (AMD EPYC), summing to 45 s.", "Together these used 52 vCPU-minutes."]}}